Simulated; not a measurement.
{"material": "amorphous SiO₂/largely crystalline HfO₂ with an oxide layer of 50% Be and 50% C, at 3.6×10¹⁴ cations/cm²", "family": "thinner and thicker dipole layers between amorphous silica and largely crystalline hafnia", "design": {"dopant": "Be", "codopant": "C", "share": 50, "cations": 4}, "added_cations_1e14_per_cm2": {"Be": 1.81, "C": 1.81}, "method": "Learned potentials made this structure. NEP89 quenched the two films, and PET-MAD relaxed them, and then, with every mass set to 25 u, melted the middle of the stack at 5000 K, held it at 3200 K for 4.5 ps, cooled it to 1400 K in 9 ps and then to 100 K, and relaxed it. r²SCAN at 500 eV (PAW, Γ point, dipole correction) then relaxed it for up to 12 steps, towards 0.12 eV/Å. Atoms tagged 0 stayed where the potentials put them, and those tagged 2 moved as one body. The undoped stacks' and crystalline oxides' values were calculated beforehand in the DFT code, with the same PAW files. A threshold shift is the vacuum step of a blank, which is the same stack with a layer of HfO₂, less this stack's. In trials with C alone, at eight cations a cell, no chain of bonds joined the silica to the hafnia in 12 of 16 cells. The shift of such a cell is that of two separate faces with the oxide between them, and not of a bonded gate stack. About half of the carbon was free CO₂. The blank's layer has as many cations as this one. What HSE06 adds to the blank is taken from a blank with eight. No cell was tested for whether bonds still join the silica to the hafnia.", "check_against_measurements": "At this dose the method failed its check. With La, Al and Y, mean shifts from the blank were 0.165 V off, where predicting no shift gives 0.166, though the three came out in the measured order. From the stack with no layer, which wasn't the check's zero, they were 0.05 V off. The measured values were interpolated or scaled from other doses, and the other elements and quantities are unchecked at this one. No measured shift was compared for Be. No measured shift was compared for C.", "limits": "There is no silicon channel, gate metal or fixed charge, and the layer was put at the interface by hand. The potentials have no explicit long-range electrostatics. PET-MAD's energies favour large dipoles more than r²SCAN's do, so it probably exaggerates differences between layers. The slab's free faces can set its gap. The melt's height is fixed by an assumed volume for each oxide, which the added thickness mostly repeats.", "note": "This is one small glass. Its step scatters from glass to glass by 0.6 to 1.2 V, depending on the layer, so only the mean of many is a prediction. A state's shares are as the DFT code divides it among the atoms, and another division would give other shares.", "zero_of_the_shifts": "The blank only adds HfO₂ to HfO₂, which should shift nothing, yet its vacuum step lies 0.21 ± 0.05 V from that of the stack with no layer, for an unknown cause. So the zero of these shifts is unsure by about that much, and those from the blank were mostly more negative than the measured ones. This layer's mean shift is negative from the blank and positive from the stack with no layer, so the calculation doesn't show which way it moves a threshold.", "threshold_shift_of_all_cells_V": {"mean": -0.078, "standard_error": 0.097, "cells": 120, "mean_from_the_stack_with_no_layer": 0.145}, "r2SCAN": {"vacuum_step_hafnia_less_silica_eV": -0.833, "slab_gap_eV": 4.022, "highest_filled_state_shares": {"O": 0.95, "Si": 0.0, "Hf": 0.05, "Be": 0.0, "C": 0.0}, "lowest_empty_state_shares": {"O": 0.44, "Si": 0.0, "Hf": 0.55, "Be": 0.01, "C": 0.0}, "threshold_shift_V": -0.417, "largest_force_left_eV_per_angstrom": 0.096, "dopants": {"Be": {"effective_coordination_number": 2.99, "oxygen_bond_angstrom": 1.542, "share_of_its_oxygens_on_Si": 0.0, "share_of_its_oxygens_on_Hf": 1.0}, "C": {"effective_coordination_number": 2.47, "oxygen_bond_angstrom": 1.22, "share_of_its_oxygens_on_Si": 0.0, "share_of_its_oxygens_on_Hf": 0.6}}, "Si_O_Si_bridges": 45, "oxygens_on_one_Si": 6, "O_O_bonds": 0}, "structure_from_the_learned_potentials": {"cell_angstrom": [10.5, 10.5, 28.0], "elements": "O O Si O O O O O O Si Si Si Si O O Si O Si O O O Si Si O O Si O O Si O O O O Si O Si Si O O Si O O O O O O O O Si O O O Si O O O O Si Si Si Si O Si Si O O O O O Si O O Hf O O Hf O Hf Hf O O O Hf Hf O O Hf O Hf O Hf O O O Hf O Hf O O O O O Hf O O O O O O O O O O O O O O O O Hf O O Hf Hf O O O Hf O O Hf Hf O O O Hf O O Hf Hf O Hf Hf Hf Be O O O O C O C O Be", "tags": "1100100101001000111011101110101010011110011010010110010101100001001110102121212121212111222222121111122122221112111121111112112222112222122121221111111111", "positions_angstrom": [[3.706, 0.777, 12.204], [4.406, 8.774, 10.014], [0.344, 5.976, 6.358], [9.718, 9.804, 5.547], [4.15, 4.294, 10.632], [4.152, 6.838, 8.045], [7.251, 0.693, 5.431], [9.265, 4.188, 11.226], [0.529, 8.757, 7.665], [4.878, 8.677, 14.252], [0.458, 9.596, 9.037], [3.5, 6.407, 6.618], [5.206, 5.124, 11.555], [6.832, 5.11, 6.908], [0.654, 3.058, 8.09], [5.507, 4.121, 6.777], [7.109, 10.429, 9.882], [9.224, 8.232, 11.194], [7.879, 5.501, 9.286], [6.113, 8.684, 8.051], [2.862, 2.349, 9.236], [4.318, 3.056, 9.577], [8.109, 5.274, 10.857], [4.323, 5.068, 6.161], [0.149, 7.847, 11.881], [1.596, 8.463, 11.56], [4.739, 5.3, 13.089], [5.189, 3.599, 8.285], [1.237, 2.08, 9.217], [5.562, 2.706, 5.905], [5.197, 0.777, 16.662], [8.28, 10.356, 7.634], [6.43, 0.635, 12.286], [6.818, 10.139, 8.318], [4.544, 0.043, 5.515], [2.881, 0.094, 13.375], [5.134, 1.576, 12.055], [4.831, 8.549, 12.635], [9.608, 8.939, 9.762], [5.759, 1.071, 6.068], [3.595, 9.379, 7.665], [5.274, 6.599, 10.906], [5.184, 2.018, 10.489], [9.48, 6.137, 7.288], [3.789, 9.916, 14.557], [8.721, 3.647, 7.638], [3.735, 7.748, 5.656], [1.599, 9.282, 10.158], [0.486, 8.895, 6.031], [0.638, 2.386, 10.698], [8.427, 6.813, 11.329], [1.92, 6.02, 6.836], [4.563, 8.34, 8.469], [8.767, 1.515, 11.424], [1.916, 9.595, 5.586], [6.755, 4.628, 11.478], [0.292, 7.362, 5.462], [4.328, 7.816, 11.308], [7.701, 0.268, 11.351], [8.717, 0.44, 6.163], [3.476, 9.358, 6.037], [0.119, 4.393, 5.879], [10.071, 3.192, 6.874], [9.858, 2.72, 11.671], [9.642, 1.796, 6.161], [0.574, 0.648, 8.661], [2.772, 7.362, 11.502], [1.893, 9.44, 12.82], [3.205, 0.722, 18.953], [8.234, 5.179, 7.775], [8.384, 9.404, 11.957], [5.866, 0.78, 7.664], [6.619, 5.932, 21.042], [6.686, 5.986, 18.829], [4.87, 7.046, 20.751], [8.354, 6.982, 18.292], [6.618, 4.56, 22.514], [4.898, 10.298, 18.447], [1.372, 3.269, 22.142], [4.471, 8.454, 17.847], [3.121, 4.56, 22.513], [6.629, 0.548, 19.001], [8.371, 8.519, 22.138], [0.95, 2.81, 14.909], [1.373, 9.774, 20.556], [7.703, 5.179, 14.154], [6.608, 4.442, 17.408], [0.251, 4.275, 16.26], [3.119, 5.932, 21.04], [3.12, 9.81, 22.514], [10.12, 0.686, 21.038], [10.12, 4.562, 22.515], [3.12, 2.119, 22.569], [6.62, 7.369, 22.567], [1.181, 9.892, 15.747], [1.372, 4.524, 20.559], [1.186, 8.006, 18.554], [7.551, 8.283, 17.09], [5.675, 2.826, 15.958], [6.714, 3.128, 18.769], [1.818, 7.817, 16.581], [8.368, 4.524, 20.56], [8.371, 3.268, 22.142], [9.888, 9.528, 15.269], [10.12, 2.121, 22.566], [3.119, 7.368, 22.565], [4.87, 1.797, 20.752], [10.12, 7.372, 22.566], [5.091, 2.669, 13.232], [1.842, 0.928, 14.298], [9.775, 8.55, 18.508], [8.369, 9.774, 20.554], [8.358, 5.57, 16.883], [10.261, 3.056, 18.666], [2.653, 3.699, 14.689], [2.515, 6.214, 18.506], [8.37, 7.048, 20.751], [2.343, 3.124, 17.929], [1.448, 9.903, 17.726], [4.544, 4.039, 14.571], [4.876, 5.203, 16.438], [6.948, 1.092, 15.338], [8.364, 2.038, 18.431], [6.62, 0.683, 21.042], [8.868, 7.17, 14.359], [0.724, 1.375, 16.385], [10.12, 9.812, 22.508], [1.371, 8.519, 22.138], [4.87, 9.77, 20.557], [1.372, 1.8, 20.752], [7.928, 9.659, 15.754], [1.076, 4.525, 18.269], [4.871, 4.522, 20.557], [6.621, 2.119, 22.568], [6.621, 9.81, 22.513], [4.871, 8.516, 22.141], [10.028, 0.654, 19.036], [8.37, 1.8, 20.751], [3.12, 0.683, 21.043], [1.337, 1.448, 18.338], [1.37, 7.049, 20.75], [3.747, 6.949, 16.874], [10.119, 5.934, 21.043], [4.871, 3.268, 22.14], [9.161, 9.964, 18.516], [8.446, 0.271, 17.348], [10.305, 6.179, 18.837], [8.26, 3.168, 16.757], [4.208, 7.443, 15.027], [5.969, 1.538, 15.968], [10.369, 2.819, 13.227], [8.28, 6.181, 14.256], [6.372, 8.998, 14.681], [9.228, 4.324, 16.557]]}, "structure_after_r2SCAN": {"cell_angstrom": [10.5, 10.5, 28.0], "elements": "O O Si O O O O O O Si Si Si Si O O Si O Si O O O Si Si O O Si O O Si O O O O Si O Si Si O O Si O O O O O O O O Si O O O Si O O O O Si Si Si Si O Si Si O O O O O Si O O Hf O O Hf O Hf Hf O O O Hf Hf O O Hf O Hf O Hf O O O Hf O Hf O O O O O Hf O O O O O O O O O O O O O O O O Hf O O Hf Hf O O O Hf O O Hf Hf O O O Hf O O Hf Hf O Hf Hf Hf Be O O O O C O C O Be", "tags": "1100100101001000111011101110101010011110011010010110010101100001001110102121212121212111222222121111122122221112111121111112112222112222122121221111111111", "positions_angstrom": [[3.753, 0.706, 12.088], [4.382, 8.788, 10.001], [0.344, 5.976, 6.358], [9.718, 9.804, 5.547], [4.126, 4.279, 10.595], [4.152, 6.838, 8.045], [7.251, 0.693, 5.431], [9.252, 4.199, 11.162], [0.529, 8.757, 7.665], [4.854, 8.706, 14.187], [0.458, 9.596, 9.037], [3.5, 6.407, 6.618], [5.184, 5.128, 11.493], [6.832, 5.11, 6.908], [0.654, 3.058, 8.09], [5.507, 4.121, 6.777], [7.109, 10.407, 9.878], [9.22, 8.229, 11.188], [7.867, 5.535, 9.268], [6.113, 8.684, 8.051], [2.868, 2.325, 9.208], [4.315, 3.04, 9.553], [8.091, 5.286, 10.834], [4.323, 5.068, 6.161], [0.142, 7.817, 11.859], [1.588, 8.433, 11.536], [4.698, 5.33, 13.009], [5.189, 3.599, 8.285], [1.244, 2.076, 9.205], [5.562, 2.706, 5.905], [5.292, 0.788, 16.448], [8.28, 10.356, 7.634], [6.462, 0.661, 12.26], [6.818, 10.139, 8.318], [4.544, 0.043, 5.515], [2.876, 0.112, 13.263], [5.149, 1.563, 11.991], [4.845, 8.565, 12.572], [9.607, 8.941, 9.758], [5.759, 1.071, 6.068], [3.595, 9.379, 7.665], [5.258, 6.598, 10.83], [5.216, 2.015, 10.431], [9.48, 6.137, 7.288], [3.71, 9.905, 14.49], [8.721, 3.647, 7.638], [3.735, 7.748, 5.656], [1.602, 9.254, 10.137], [0.486, 8.895, 6.031], [0.652, 2.406, 10.679], [8.402, 6.821, 11.324], [1.92, 6.02, 6.836], [4.563, 8.34, 8.469], [8.782, 1.522, 11.352], [1.916, 9.595, 5.586], [6.736, 4.633, 11.437], [0.292, 7.362, 5.462], [4.318, 7.808, 11.274], [7.722, 0.279, 11.328], [8.717, 0.44, 6.163], [3.476, 9.358, 6.037], [0.119, 4.393, 5.879], [10.071, 3.192, 6.874], [9.85, 2.739, 11.618], [9.642, 1.796, 6.161], [0.574, 0.648, 8.661], [2.768, 7.338, 11.489], [1.872, 9.44, 12.772], [3.286, 0.773, 18.754], [8.234, 5.179, 7.775], [8.408, 9.422, 11.953], [5.866, 0.78, 7.664], [6.683, 5.97, 20.844], [6.745, 6.03, 18.645], [4.934, 7.084, 20.554], [8.422, 7.024, 18.122], [6.682, 4.598, 22.317], [4.971, 10.347, 18.255], [1.436, 3.307, 21.945], [4.501, 8.503, 17.684], [3.185, 4.598, 22.315], [6.707, 0.591, 18.797], [8.434, 8.557, 21.94], [0.972, 2.84, 14.802], [1.437, 9.812, 20.358], [7.372, 5.296, 14.164], [6.673, 4.473, 17.244], [0.29, 4.329, 16.112], [3.183, 5.97, 20.842], [3.184, 9.848, 22.316], [10.184, 0.724, 20.84], [10.184, 4.6, 22.317], [3.184, 2.157, 22.371], [6.684, 7.407, 22.369], [1.261, 9.887, 15.579], [1.436, 4.562, 20.361], [1.251, 8.057, 18.407], [7.598, 8.33, 16.944], [5.758, 2.85, 15.785], [6.788, 3.169, 18.6], [1.872, 7.821, 16.446], [8.432, 4.562, 20.362], [8.434, 3.306, 21.944], [9.968, 9.494, 15.124], [10.184, 2.159, 22.369], [3.183, 7.406, 22.367], [4.934, 1.835, 20.554], [10.184, 7.41, 22.368], [5.038, 2.668, 13.141], [1.858, 1.008, 14.118], [9.847, 8.588, 18.318], [8.432, 9.812, 20.356], [8.426, 5.634, 16.701], [10.336, 3.085, 18.509], [2.668, 3.744, 14.607], [2.596, 6.237, 18.384], [8.434, 7.086, 20.553], [2.4, 3.159, 17.702], [1.525, 9.934, 17.555], [4.551, 4.066, 14.491], [4.918, 5.217, 16.304], [7.06, 1.143, 15.155], [8.422, 2.063, 18.244], [6.684, 0.721, 20.844], [8.501, 7.32, 14.268], [0.768, 1.381, 16.222], [10.183, 9.85, 22.31], [1.435, 8.557, 21.941], [4.934, 9.808, 20.36], [1.436, 1.838, 20.554], [7.99, 9.672, 15.58], [1.132, 4.55, 18.097], [4.935, 4.56, 20.359], [6.685, 2.157, 22.37], [6.685, 9.848, 22.316], [4.934, 8.554, 21.943], [10.094, 0.685, 18.836], [8.434, 1.838, 20.553], [3.184, 0.721, 20.845], [1.413, 1.482, 18.156], [1.434, 7.087, 20.552], [3.795, 6.958, 16.77], [10.183, 5.972, 20.845], [4.935, 3.306, 21.942], [9.265, 10.005, 18.274], [8.527, 0.302, 17.131], [10.368, 6.213, 18.656], [8.331, 3.218, 16.587], [4.227, 7.431, 14.911], [6.064, 1.565, 15.773], [10.326, 2.855, 13.169], [7.926, 6.316, 14.233], [6.321, 9.097, 14.624], [9.278, 4.388, 16.379]]}, "run_times": ["melt and quench of 2 cells with the learned potential PET-MAD, 64 runs (154 atoms): 2,190 to 4,213 s each on 4 vCPUs (AMD EPYC, Intel Xeon).", "r²SCAN relaxation, 121 runs (154 atoms): 111 to 4,008 s each on 16 vCPUs (AMD EPYC, Intel Xeon).", "HSE06 single point, 4 runs (154 atoms): 328 to 388 s each on 16 vCPUs (AMD EPYC)."]}